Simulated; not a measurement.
{"formula": "Tb3CuSiSe7", "space_group": "P6_3", "property": "point defect", "of": {"defect": "Tb on Cu's site"}, "method": {"name": "HSE06 supercell at one k-point, with the atoms held where r²SCAN left them after a search in PBEsol, and corrected for its size, with the 4f electrons of Tb held in the core, as many as Tb³⁺ has", "program": "VASP 6.6.1, with our DFT code for the band gap and the permittivities, and pydefect 0.10.1 for the correction", "known_error": "This sort of defect wasn't checked systematically, but donors' levels deeper than 0.1 eV were 0.3 eV from measured ones on average, and anion vacancies' 0.5 eV; any level at which the 4f shell of Tb gains or loses an electron is missing, and so is any charge that needs one."}, "notes": ["Charges from +2 to −2 were calculated, in a supercell of 48 atoms whose images lie 10.3 Å apart. There, at one mean-value k-point, away from Γ, VASP relaxed 18 defect structures with PBEsol, and then, with r²SCAN, the best at each charge that the defect held. A relaxation stops, often at its first step in the second functional, once it is predicted to gain under 4 meV more in the first or 8 meV in the second, and that gain is counted. One that runs out of steps may have up to 50 meV left. The size correction (after Kumagai and Oba) uses a static permittivity of 15.8 to 17.4 by axis.", "Each charge's spin was chosen at a k-point that splits degenerate levels, and in PBEsol unless another came close there, so a higher one may be the true one. Only the nearest neighbours are listed, so longer bonds may be left out.", "The remaining notes are on the crystal's structure and ground state.", "Tb is calculated as trivalent, with its 4f electrons held in the core, so their moment and levels are left out. Its PAW file is pslibrary's, regenerated with an added f projector that was set by agreement with VASP.", "r²SCAN puts Cu's and Ag's filled d levels too high, so such a compound's gap is typically 0.6 to 1.1 eV too narrow, and can close."], "caution": "Some of these results are doubtful; see the notes after them.", "structure": {"cell": {"a": 10.329, "c": 6.017}, "sites": [["Tb", "6c", 0.1328, 0.3562, 0], ["Cu", "2a", 0, 0, 0.452], ["Si", "2b", "1/3", "2/3", 0.5903], ["Se", "2b", "1/3", "2/3", 0.2162], ["Se", "6c", 0.0985, 0.2595, 0.468], ["Se", "6c", 0.1017, 0.5794, 0.7425]], "relaxed_in": "r²SCAN", "starting_structure": "a calculated one from the Materials Project"}, "values": {"host_band_gap_eV": 2.35, "stable_charges": [2, 1, 0], "transition_levels": [{"charges": "+2/+1", "above_valence_band_eV": 2.05, "below_conduction_band_eV": 0.31}, {"charges": "+1/0", "above_valence_band_eV": null, "below_conduction_band_eV": null}]}, "ground_state": {"method": "r²SCAN", "program": "our DFT code", "energy_above_hull_meV_per_atom": 0, "magnetic_order_without_4f_moments": "none"}, "notes_on_the_results": {"notes": ["VASP then ran HSE06 on five of the defect's structures and on the perfect cell, with the atoms held. Those are the states that were stable in r²SCAN or might become so, and the hybrid hasn't tested any other charge. The valence-band top is the perfect cell's highest level, moved by r²SCAN's step from its k-point to the true top, and the gap of 2.4 eV is HSE06's by our DFT code. The 4f electrons of Tb are held in the core, so any band edge, level or trapping that they would bring is left out.", "A carrier that is widely spread in r²SCAN isn't shown to be localised in the hybrid. In so small a cell its exchange with itself and the size correction then make its level too deep, so that isn't settled.", "As the Fermi level rises through the gap, the defect's charge goes from +2 to +1, then 0. (+2/+1) lies 2.05 eV above the valence-band top and 0.31 eV below the conduction-band bottom. (+1/0) isn't settled, and came out 2.34 eV above the valence-band top and 0.02 eV below the conduction-band bottom. No negative state was found to be stable in the gap (though the crossing (0/−1) lies only 0.29 eV inside the conduction band).", "Counting from the valence-band top, the study from r²SCAN's energies, in the same gap, has (+2/+1) at 2.00 eV; (+1/0) not settled. That study's energy at a charge of +1 isn't plain r²SCAN's, whose self-interaction tends to spread a carrier. The trapped electron's energy is taken from its orbital, as calculated in the same structure without that carrier. Not all of that study's levels are settled.", "At a charge of +2, it has 6 Se at 2.73 to 2.90 Å and 1 Cu at 2.76 Å, where Cu had 3 Se at 2.35 Å, and lies 1.2 Å off the site, and one Cu atom has moved 0.9 Å away from the defect's site. At a charge of +1, with one unpaired electron and 55% of the atoms' spin on two Tb, it has 6 Se at 2.73 to 2.91 Å and 1 Cu at 2.76 Å, where Cu had 3 Se at 2.35 Å, and lies 1.2 Å off the site, and one Cu atom has moved 1.0 Å away from the defect's site. At a charge of 0, with two unpaired electrons and 45% of the atoms' spin on two Tb, it has 6 Se at 2.75 to 2.96 Å and 1 Cu at 2.77 Å, where Cu had 3 Se at 2.35 Å, and lies 1.2 Å off the site, and one Cu atom has moved 1.0 Å away from the defect's site.", "With self-interaction taken out, the study in r²SCAN traps an electron 0.35 eV from the conduction-band bottom, at a charge of +1. Methods can differ by half an eV or more on such a carrier, even on one structure."]}, "run_times": {"this_property": ["Our DFT code, r²SCAN single point (24 atoms, 36 k-points): 37 s on 4 vCPUs (Intel Xeon).", "Our DFT code, HSE06 single point with band energies (24 atoms, 36 k-points, bands at 2 k-points): 7.5 min on 32 vCPUs (Intel Xeon).", "Our DFT code, r²SCAN single point with band energies (24 atoms, 45 k-points, bands at 4 k-points): 41 s on 4 vCPUs (Intel Xeon).", "Our DFT code, r²SCAN DFPT Γ-point phonons, permittivity and Born charges with their ground state (24 atoms, 45 k-points, 288-point k-mesh for the field's response in a reduced basis): 69 min on 16 vCPUs (AMD EPYC).", "pydefect, finite-size charge corrections, 25 runs: 2 to 4 s each on 4 vCPUs, summing to 59 s.", "Its runs, timed or not, include those on the perfect crystal, and the semilocal search for the defect's structures."]}}